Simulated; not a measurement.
{"formula": "Sc5Sn3", "space_group": "I4/mcm", "property": "plasma frequency and Fermi velocity", "method": {"name": "r²SCAN", "program": "The DFT code and BoltzTraP2 26.3.1", "known_error": "In our tests on 28 metals, its plasma frequencies missed the measured ones by 13% in the median and were mostly too high, most of all in the magnets Fe and FeSn, at 1.7 and 2.6 times the measured."}, "notes": ["BoltzTraP2 interpolated the bands from 997 irreducible k-points. The sums over the Fermi surface are at 300 K, without spin–orbit coupling. The plasma frequency is Drude's, unscreened. All electrons are taken to have one mean free path λ, which isn't calculated. Correlations that make electrons heavier are left out.", "These are the figures of the magnetic order that is given, and can change much with that order.", "The remaining notes are on the crystal's structure and ground state.", "r²SCAN can give a metal moments that are too large, or that the real one lacks, and can choose the wrong order."], "values": {"plasma_frequency_eV": 1.97, "rms_fermi_velocity_1e5_m_per_s": 2.6, "resistivity_times_mean_free_path_1e-16_ohm_m2": 40.9, "lowest_plasma_frequency_eV": 1.06, "highest_plasma_frequency_eV": 3.07, "resistivity_times_mean_free_path_along_best_axis_1e-16_ohm_m2": 19.8, "resistivity_times_mean_free_path_along_worst_axis_1e-16_ohm_m2": 88.0, "spin_polarisation_of_current_percent": -17}, "structure": {"cell": {"a": 11.295, "c": 5.842}, "sites": [["Sc", "4b", 0, 0.5, 0.25], ["Sc", "16k", 0.0799, 0.221, 0], ["Sn", "4a", 0, 0, 0.25], ["Sn", "8h", 0.1614, 0.6614, 0]], "relaxed_in": "r²SCAN", "starting_structure": "a guess, made by putting other elements into a known structure and scaling its cell"}, "ground_state": {"method": "r²SCAN", "program": "dft", "energy_above_hull_meV_per_atom": 31, "magnetic_order": "ferromagnetic"}, "notes_on_the_results": {"notes": ["The plasma frequency is 1.06 eV in the ab plane and 3.07 along c, with a root mean square of 1.97.", "The resistivity times λ is 88.0 × 10⁻¹⁶ Ω m² in the ab plane and 19.8 along c, with a harmonic mean of 40.9.", "The mean plasma frequency is 1.27 eV for the majority spin and 1.51 eV for the minority spin, which add in squares. In these sums the two spins have 0.38 and 0.14 states per eV and atom, with root-mean-square velocities of 1.95 and 3.86 × 10⁵ m/s. With one relaxation time, the current's spin polarisation is 17%, in favour of the minority spin.", "The remaining notes are on the crystal's structure and ground state.", "The crystal lies 31 meV per atom above another structure of this formula, a measured one (COD 8104090) in space group P6_3/mcm."]}, "run_times": {"this_property": ["r²SCAN single point with band energies, 10 runs (16 atoms, 320 k-points, spin-polarised): from 55 s (bands at 31 k-points) to 3.0 min (bands at 498 k-points) on 16 vCPUs, summing to 19 min.", "BoltzTraP2, band interpolation and Boltzmann transport, 5 runs (16 atoms): from 4 s (14 bands, 31 irreducible k-points) to 12 s (15 bands, 997 irreducible k-points) on 4 vCPUs (Intel Xeon), summing to 32 s.", "Together these used 5.0 vCPU-hours."]}}